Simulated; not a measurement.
{"formula": "KAgNpS3", "space_group": "Cmcm", "property": "phonon spectrum", "method": {"name": "harmonic phonons by finite displacements in r²SCAN", "program": "The DFT code for the forces and phonopy 4.13 for the interpolation, with our own scripts for the force constants and sums", "known_error": "In our tests of r²SCAN on magnetic insulators, mostly with a U, the highest optical frequency at Γ, without any longitudinal shift, was typically 1% from the measured one and at worst 35% (17 crystals), and the entropy, which lacks the spins' part, up to 22% too low (4)."}, "notes": ["The force constants are from frozen waves at 6 distinct wavevectors, on a superlattice that is at least 8 Å across.", "The LO–TO splitting is from Born charges and ε∞ found by perturbation theory with PBEsol+U, on the crystal as relaxed in PBEsol+U, with a U of 4 eV on Np, so the longitudinal modes and the highest frequency are less sure than the rest.", "On a superlattice under 10 Å across the displacements may be off by 5% or more, since it has few of the long waves on which they rest.", "The sums over the modes are given whether or not the crystal survives to each temperature, and leave out anharmonicity, thermal expansion and the spins' part.", "An instability between the calculated wavevectors could be missed, as could a weak one to a uniform strain.", "The Debye temperature is that of a Debye spectrum with the same mean frequency, and can lie far from the usual one, which rests on the sound waves.", "The dispersion's lines are in the reciprocal axes of the conventional cell, and run from Γ up to the wave that doubles the primitive cell. A point with * is interpolated, which is least sure for the lowest branches, and can make a real mode imaginary. At ζ = 0 the longitudinal modes have their shift for that direction. On a superlattice under 10 Å across, a low mode with * can be off by half or more, as one was in our test of HfVGe.", "Wavevectors q are in the reciprocal axes of the conventional cell. After ≡ comes the shortest equivalent one.", "The vibrations are calculated without spin–orbit coupling, which can shift them with such heavy atoms.", "We haven't tested the vibrations of any compound of Np, Pu, Am or Cm against measurement.", "The remaining notes are on the crystal's structure and ground state.", "A partly filled 5f shell has several states in r²SCAN, and a calculation can end in one that is up to 0.1 eV per atom above the lowest, with another gap and another ranking of the magnetic orders.", "The ground state's moments on neptunium are the spins alone, without the orbital moments that spin–orbit coupling brings. The real moments on neptunium, and their order, may be quite different, or they may vanish.", "r²SCAN puts the filled 5f levels of neptunium too high and the empty ones too low, so the real gap may be much wider than r²SCAN's.", "With spin–orbit coupling a gap in r²SCAN is usually too narrow, so it needn't be nearer the real one than the gap without.", "r²SCAN can choose the wrong magnetic order, or give one to a crystal that really has none."], "caution": "The crystal's structure or ground state is in some doubt; see the notes after the results.", "values": {"has_imaginary_modes": false, "highest_frequency_cm-1": 295, "optical_frequencies_at_gamma_cm-1": [47, 52, 58, 64, 64, 67, 73, 76, 88, 88, 93, 111, 113, 115, 122, 184, 187, 188, 190, 210, 211, 214, 227, 232, 232, 234, 236, 237, 269, 278, 283, 284, 294], "frequencies_at_zone_boundary_cm-1": {"q = (1, 0, 0) ≡ (0, 1, 0)": [17, 26, 42, 46, 55, 59, 61, 68, 71, 76, 79, 81, 83, 93, 98, 112, 128, 133, 180, 186, 190, 191, 210, 210, 214, 225, 231, 232, 237, 239, 247, 269, 282, 283, 292, 292], "q = (0, 0, 1/2)": [22, 22, 35, 35, 60, 60, 70, 70, 73, 73, 74, 74, 88, 88, 112, 112, 117, 117, 185, 185, 190, 190, 216, 216, 224, 224, 234, 234, 235, 235, 272, 272, 280, 280, 292, 292], "q = (1, 0, 1/2) ≡ (0, 1, 1/2)": [38, 38, 43, 43, 62, 62, 68, 68, 71, 71, 77, 77, 82, 82, 105, 105, 124, 124, 183, 183, 191, 191, 212, 212, 221, 221, 235, 235, 240, 240, 262, 262, 279, 279, 295, 295], "q = (1/2, 1/2, 1/2)": [51, 51, 58, 58, 66, 66, 82, 82, 88, 88, 97, 97, 109, 109, 118, 118, 125, 125, 197, 197, 200, 200, 214, 214, 219, 219, 230, 230, 247, 247, 270, 270, 277, 277, 280, 280], "q = (1/2, 1/2, 0)": [53, 53, 54, 56, 58, 71, 80, 83, 84, 88, 92, 104, 108, 109, 116, 120, 124, 129, 193, 199, 200, 206, 210, 210, 220, 223, 228, 234, 238, 258, 263, 267, 276, 277, 278, 288]}, "dispersion_cm-1": {"(ζ, 0, 0)": {"ζ = 0": [0, 0, 0, 47, 52, 58, 64, 64, 67, 73, 77, 88, 90, 93, 111, 113, 115, 122, 184, 187, 190, 210, 211, 214, 227, 232, 232, 233, 236, 236, 269, 269, 278, 283, 284, 294], "ζ = 1/2*": [51, 53, 56, 56, 57, 72, 80, 83, 84, 88, 92, 104, 108, 110, 115, 123, 124, 127, 192, 199, 201, 207, 208, 211, 219, 224, 228, 233, 239, 257, 263, 267, 276, 276, 277, 288], "ζ = 1": [17, 26, 42, 46, 55, 59, 61, 68, 71, 76, 79, 81, 83, 93, 98, 112, 128, 133, 180, 186, 190, 191, 210, 210, 214, 225, 231, 232, 237, 239, 247, 269, 282, 283, 292, 292]}, "(0, ζ, 0)": {"ζ = 0": [0, 0, 0, 47, 52, 58, 64, 64, 68, 73, 77, 88, 88, 93, 111, 115, 115, 141, 184, 187, 188, 190, 210, 211, 214, 227, 232, 233, 233, 237, 248, 278, 280, 283, 284, 294], "ζ = 1/2*": [12, 18, 29, 49, 51, 58, 62, 67, 68, 75, 77, 86, 86, 93, 104, 111, 124, 137, 182, 187, 189, 191, 210, 210, 214, 228, 229, 232, 237, 237, 248, 273, 281, 283, 289, 293], "ζ = 1": [17, 26, 42, 46, 55, 59, 61, 68, 71, 76, 79, 81, 83, 93, 98, 112, 128, 133, 180, 186, 190, 191, 210, 210, 214, 225, 231, 232, 237, 239, 247, 269, 282, 283, 292, 292]}, "(0, 0, ζ)": {"ζ = 0": [0, 0, 0, 47, 53, 58, 64, 67, 69, 73, 77, 88, 88, 93, 113, 115, 116, 122, 184, 187, 188, 190, 210, 214, 221, 232, 232, 233, 236, 237, 269, 278, 280, 283, 286, 294], "ζ = 1/4*": [10, 18, 35, 37, 49, 59, 66, 69, 71, 73, 76, 88, 88, 88, 112, 115, 116, 120, 184, 186, 189, 190, 213, 215, 220, 230, 233, 234, 235, 236, 269, 277, 279, 280, 289, 293], "ζ = 1/2": [22, 22, 35, 35, 60, 60, 70, 70, 73, 73, 74, 74, 88, 88, 112, 112, 117, 117, 185, 185, 190, 190, 216, 216, 224, 224, 234, 234, 235, 235, 272, 272, 280, 280, 292, 292]}}, "density_of_states": {"bin_width_cm-1": 20, "percent_of_modes": [0, 2, 10, 11, 11, 12, 4, 0, 0, 8, 11, 10, 5, 10, 6]}, "mean_frequency_cm-1": 159, "mean_frequency_by_element_cm-1": {"K": 91, "Ag": 96, "Np": 100, "S": 222}, "debye_temperature_of_the_mean_frequency_K": 305, "widest_gap_cm-1": 39, "branch_groups": [{"branches": 18, "range_cm-1": [0, 141], "kinetic_energy_percent": {"K": 33, "Ag": 29, "Np": 29}}, {"branches": 18, "range_cm-1": [180, 295], "kinetic_energy_percent": {"S": 91}}], "zero_point_energy_meV_per_atom": 29.6, "vibrational_free_energy_meV_per_atom": {"50 K": 29, "100 K": 24, "200 K": 2, "298 K": -31, "600 K": -175, "1000 K": -425}, "vibrational_entropy_J_per_K_mol_atoms": {"50 K": 5.4, "100 K": 14.1, "200 K": 27.5, "298 K": 36.6, "600 K": 53.5, "1000 K": 66.1}, "isochoric_heat_capacity_J_per_K_mol_atoms": {"50 K": 8.8, "100 K": 16.3, "200 K": 21.9, "298 K": 23.5, "600 K": 24.6, "1000 K": 24.8}, "isochoric_specific_heat_at_298_K_J_per_g_K": 0.293, "mean_on_site_force_constant_N_per_m": {"K": 21, "Ag": 83, "Np": 185, "S": 99}, "rms_displacement_along_one_axis_at_298_K_Å": {"K": 0.178, "Ag": 0.126, "Np": 0.089, "S": 0.107}, "rms_displacement_along_one_axis_at_0_K_Å": {"K": 0.073, "Ag": 0.046, "Np": 0.031, "S": 0.053}, "rms_displacement_by_axis_at_298_K_Å": {"K": {"a": 0.151, "b": 0.143, "c": 0.229}, "Ag": {"a": 0.114, "b": 0.158, "c": 0.098}, "Np": {"a": 0.075, "b": 0.111, "c": 0.078}, "S": {"a": 0.101, "b": 0.116, "c": 0.102}}}, "structure": {"cell": {"a": 4.104, "b": 14.027, "c": 10.491}, "sites": [["K", "4c", 0, 0.2612, 0.25], ["Ag", "4c", 0, 0.5465, 0.25], ["Np", "4a", 0, 0, 0], ["S", "4c", 0, 0.9382, 0.25], ["S", "8f", 0, 0.3743, 0.5404]], "relaxed_in": "r²SCAN", "starting_structure": "a measured one from the Crystallography Open Database"}, "ground_state": {"method": "r²SCAN", "program": "dft", "energy_above_hull_meV_per_atom": 0, "magnetic_order": "ferromagnetic", "kind_of_order_is_decided_in_this_method": false}, "notes_on_the_results": {"notes": ["The optical frequencies at Γ are without the shift of the longitudinal modes, which takes none above the highest.", "The zone's boundary is listed only where a wave doubles the cell. The softest mode there has 54% of its kinetic energy on Np, 24% on Ag and 21% on S, and moves the atoms mostly along c.", "The forces are those of its calculated ferromagnetic order at 0 K.", "The remaining notes are on the crystal's structure and ground state.", "The magnetic order is undecided, since the lowest states are too close to rank with confidence."]}, "run_times": {"this_property": ["r²SCAN single point, 23 runs (spin-polarised): from 4.2 min (12 atoms, 192 k-points) to 20 min (24 atoms, 96 k-points) on 16 vCPUs, summing to 3.5 h.", "r²SCAN single point, 32 runs (24 atoms, 96 k-points, spin-polarised): 9.9 to 18 min each on 32 vCPUs (AMD EPYC), summing to 7.0 h.", "r²SCAN single point, with its SCF unconverged, 18 runs (24 atoms, 96 k-points, spin-polarised): 14 to 25 min each on 16 vCPUs (AMD EPYC), summing to 5.7 h.", "PBEsol+U single point, 5 runs (12 atoms, spin-polarised): from 11 s (24 k-points, light settings) to 55 s (144 k-points) on 4 vCPUs (AMD EPYC), summing to 2.4 min.", "PBEsol+U search for the lowest filling of the orbitals, 2 runs (12 atoms, spin-polarised, light settings): 14 s (12 k-points) and 2.6 min (10 k-points) on 4 vCPUs (AMD EPYC).", "PBEsol+U relaxation (12 atoms, 48 k-points, spin-polarised, 7 steps): 2.5 min on 4 vCPUs (AMD EPYC).", "PBEsol+U single point with band energies, 2 runs (12 atoms, 144 k-points, spin-polarised): 22 s (bands at 52 k-points) and 30 s (bands at 27 k-points) on 16 vCPUs (AMD EPYC).", "PBEsol+U DFPT permittivity and Born charges with their ground state (12 atoms, 96 k-points, 96-point k-mesh for the field's response in a reduced basis, spin-polarised): 4.5 min on 16 vCPUs (AMD EPYC).", "phonopy, phonon spectrum and thermal properties from given force constants (12 atoms): 2 s on 4 vCPUs (AMD EPYC).", "phonopy, phonon density of states from given force constants (12 atoms): 2 s on 4 vCPUs (AMD EPYC).", "phonopy, phonon dispersion from given force constants (12 atoms): 2 s on 4 vCPUs (AMD EPYC).", "Together these used 374 vCPU-hours."]}}